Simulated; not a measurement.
{"formula": "(VO)2(C2O4)(OH)2·2H2O", "space_group": "P-1", "property": "infrared spectrum", "method": {"name": "r²SCAN+U+rVV10 (U = 1 eV on V), from the harmonic vibrations at Γ and the Born charges, with those charges from Berry phases, and with the electronic permittivity in HSE06", "program": "dft", "known_error": "In our tests of r²SCAN on 200 measured infrared and Raman lines of 41 crystals, half of the frequencies were within 1.6% and nine in ten within 7%, soft ones worst, but no intensity was compared with a measurement; none of those tests was on a magnet."}, "notes": ["In our tests HSE06's electronic permittivity was 5% below the measured one in MnO, and 7 to 25% below PBEsol+U's in four oxides.", "By symmetry, the optical modes are 30Ag, seen in Raman spectra alone; and 27Au, seen in infrared spectra alone.", "Only a few kinds of bond are examined in naming a mode's motion, so it may also stretch others.", "The lines are at their harmonic, transverse frequencies. Stability away from Γ wasn't calculated. Intensities are areas, averaged over directions and for a mole of the formula as it's written. A relative one has the largest as 100, and is null where symmetry forbids the line. Only the main shares of the kinetic energy are given.", "Harmonic stretches of bonds to H lie several per cent above the real ones.", "The remaining notes are on the crystal's structure and ground state.", "r²SCAN+U+rVV10 can choose the wrong magnetic order, or give one to a crystal that really has none.", "A U can give moments to a compound with one d electron that really has none, as it does the metal SrVO₃, and VO₂, whose ions really pair."], "caution": "The crystal's structure or ground state is in some doubt; see the notes after the results.", "structure": {"cell": {"a": 5.114, "b": 5.582, "c": 7.134, "alpha": 76.1, "beta": 69.3, "gamma": 76.23}, "sites": [["V", "2i", 0.0584, 0.2089, 0.3122], ["H", "2i", 0.1666, 0.6378, 0.2936], ["H", "2i", 0.2351, 0.125, 0.6317], ["H", "2i", 0.4642, 0.4544, 0.2744], ["C", "2i", 0.4034, 0.0557, 0.9343], ["O", "2i", 0.064, 0.1283, 0.5972], ["O", "2i", 0.1649, 0.1743, 0.017], ["O", "2i", 0.241, 0.6101, 0.6668], ["O", "2i", 0.2898, 0.4902, 0.2343], ["O", "2i", 0.5024, 0.0187, 0.7537]], "relaxed_in": "r²SCAN+U+rVV10 (U = 1 eV on V)", "starting_structure": "a calculated one from the Materials Cloud three-dimensional crystals database, as copied in the data set Massive Atomic Diversity"}, "values": {"infrared_active_lines": 27, "strongest_line_cm-1": 3171, "its_intensity_km_per_mol": 7562, "total_intensity_km_per_mol": 23864, "highest_polar_longitudinal_frequency_cm-1": 3441, "lines": [{"frequency_cm-1": 91, "symmetry": "Ag", "relative_intensity": null, "raman_active": true, "kinetic_energy": "O 67%, V 30%"}, {"frequency_cm-1": 150, "symmetry": "Ag", "relative_intensity": null, "raman_active": true, "kinetic_energy": "O 85%", "motion": "shifts CO₂ groups"}, {"frequency_cm-1": 166, "symmetry": "Au", "relative_intensity": 1, "raman_active": false, "kinetic_energy": "O 83%"}, {"frequency_cm-1": 169, "symmetry": "Ag", "relative_intensity": null, "raman_active": true, "kinetic_energy": "O 68%, V 28%"}, {"frequency_cm-1": 177, "symmetry": "Au", "relative_intensity": 0, "raman_active": false, "kinetic_energy": "O 71%, C 20%", "motion": "shifts CO₂ groups"}, {"frequency_cm-1": 184, "symmetry": "Au", "relative_intensity": 0, "raman_active": false, "kinetic_energy": "O 95%"}, {"frequency_cm-1": 193, "symmetry": "Ag", "relative_intensity": null, "raman_active": true, "kinetic_energy": "O 79%, V 19%"}, {"frequency_cm-1": 201, "symmetry": "Ag", "relative_intensity": null, "raman_active": true, "kinetic_energy": "O 83%"}, {"frequency_cm-1": 213, "symmetry": "Au", "relative_intensity": 0, "raman_active": false, "kinetic_energy": "O 86%"}, {"frequency_cm-1": 218, "symmetry": "Ag", "relative_intensity": null, "raman_active": true, "kinetic_energy": "O 86%", "motion": "shifts H₂O groups"}, {"frequency_cm-1": 220, "symmetry": "Au", "relative_intensity": 2, "raman_active": false, "kinetic_energy": "O 69%, V 22%"}, {"frequency_cm-1": 240, "symmetry": "Au", "relative_intensity": 1, "raman_active": false, "kinetic_energy": "O 80%"}, {"frequency_cm-1": 243, "symmetry": "Ag", "relative_intensity": null, "raman_active": true, "kinetic_energy": "O 74%, V 19%"}, {"frequency_cm-1": 263, "symmetry": "Ag", "relative_intensity": null, "raman_active": true, "kinetic_energy": "O 74%, V 23%"}, {"frequency_cm-1": 293, "symmetry": "Au", "relative_intensity": 2, "raman_active": false, "kinetic_energy": "O 79%"}, {"frequency_cm-1": 314, "symmetry": "Ag", "relative_intensity": null, "raman_active": true, "kinetic_energy": "O 75%, V 21%"}, {"frequency_cm-1": 339, "symmetry": "Au", "relative_intensity": 1, "raman_active": false, "kinetic_energy": "O 75%"}, {"frequency_cm-1": 344, "symmetry": "Ag", "relative_intensity": null, "raman_active": true, "kinetic_energy": "O 82%"}, {"frequency_cm-1": 351, "symmetry": "Ag", "relative_intensity": null, "raman_active": true, "kinetic_energy": "O 55%, V 41%"}, {"frequency_cm-1": 353, "symmetry": "Au", "relative_intensity": 6, "raman_active": false, "kinetic_energy": "O 64%, V 29%"}, {"frequency_cm-1": 421, "symmetry": "Au", "relative_intensity": 2, "raman_active": false, "kinetic_energy": "O 95%", "motion": "turns CO₂ groups"}, {"frequency_cm-1": 448, "symmetry": "Ag", "relative_intensity": null, "raman_active": true, "kinetic_energy": "O 82%", "motion": "shifts OH groups"}, {"frequency_cm-1": 463, "symmetry": "Au", "relative_intensity": 4, "raman_active": false, "kinetic_energy": "C 60%, O 34%", "motion": "turns CO₂ groups"}, {"frequency_cm-1": 474, "symmetry": "Au", "relative_intensity": 3, "raman_active": false, "kinetic_energy": "O 79%", "motion": "shifts H₂O groups"}, {"frequency_cm-1": 494, "symmetry": "Ag", "relative_intensity": null, "raman_active": true, "kinetic_energy": "O 61%, V 32%", "motion": "shifts H₂O groups"}, {"frequency_cm-1": 510, "symmetry": "Au", "relative_intensity": 5, "raman_active": false, "kinetic_energy": "O 65%, V 27%"}, {"frequency_cm-1": 526, "symmetry": "Ag", "relative_intensity": null, "raman_active": true, "kinetic_energy": "O 78%"}, {"frequency_cm-1": 528, "symmetry": "Au", "relative_intensity": 4, "raman_active": false, "kinetic_energy": "O 63%, V 20%, H 18%", "motion": "shifts OH groups"}, {"frequency_cm-1": 542, "symmetry": "Ag", "relative_intensity": null, "raman_active": true, "kinetic_energy": "O 88%", "motion": "shifts CO₂ groups"}, {"frequency_cm-1": 615, "symmetry": "Ag", "relative_intensity": null, "raman_active": true, "kinetic_energy": "O 76%, C 16%"}, {"frequency_cm-1": 636, "symmetry": "Au", "relative_intensity": 3, "raman_active": false, "kinetic_energy": "H 86%", "motion": "turns H₂O groups"}, {"frequency_cm-1": 649, "symmetry": "Ag", "relative_intensity": null, "raman_active": true, "kinetic_energy": "H 77%, O 20%", "motion": "turns H₂O groups"}, {"frequency_cm-1": 782, "symmetry": "Au", "relative_intensity": 4, "raman_active": false, "kinetic_energy": "O 60%, H 20%, C 19%", "motion": "bends CO₂ groups"}, {"frequency_cm-1": 834, "symmetry": "Au", "relative_intensity": 6, "raman_active": false, "kinetic_energy": "H 82%"}, {"frequency_cm-1": 835, "symmetry": "Ag", "relative_intensity": null, "raman_active": true, "kinetic_energy": "C 68%, H 21%", "motion": "turns CO₂ groups"}, {"frequency_cm-1": 852, "symmetry": "Ag", "relative_intensity": null, "raman_active": true, "kinetic_energy": "H 73%, C 17%"}, {"frequency_cm-1": 881, "symmetry": "Au", "relative_intensity": 8, "raman_active": false, "kinetic_energy": "H 87%", "motion": "turns H₂O groups"}, {"frequency_cm-1": 881, "symmetry": "Ag", "relative_intensity": null, "raman_active": true, "kinetic_energy": "H 86%"}, {"frequency_cm-1": 928, "symmetry": "Ag", "relative_intensity": null, "raman_active": true, "kinetic_energy": "O 58%, H 22%, C 19%", "motion": "bends CO₂ groups"}, {"frequency_cm-1": 953, "symmetry": "Au", "relative_intensity": 5, "raman_active": false, "kinetic_energy": "H 69%, O 25%"}, {"frequency_cm-1": 977, "symmetry": "Ag", "relative_intensity": null, "raman_active": true, "kinetic_energy": "O 46%, H 42%", "motion": "stretches V–O"}, {"frequency_cm-1": 993, "symmetry": "Au", "relative_intensity": 17, "raman_active": false, "kinetic_energy": "O 48%, H 39%", "motion": "stretches V–O"}, {"frequency_cm-1": 1016, "symmetry": "Au", "relative_intensity": 7, "raman_active": false, "kinetic_energy": "H 76%, O 18%"}, {"frequency_cm-1": 1016, "symmetry": "Ag", "relative_intensity": null, "raman_active": true, "kinetic_energy": "H 78%, O 18%", "motion": "turns OH groups"}, {"frequency_cm-1": 1039, "symmetry": "Ag", "relative_intensity": null, "raman_active": true, "kinetic_energy": "H 54%, O 34%"}, {"frequency_cm-1": 1358, "symmetry": "Au", "relative_intensity": 3, "raman_active": false, "kinetic_energy": "O 55%, C 44%", "motion": "stretches C–O symmetrically"}, {"frequency_cm-1": 1473, "symmetry": "Ag", "relative_intensity": null, "raman_active": true, "kinetic_energy": "C 67%, O 33%", "motion": "stretches C–O symmetrically"}, {"frequency_cm-1": 1631, "symmetry": "Ag", "relative_intensity": null, "raman_active": true, "kinetic_energy": "H 82%", "motion": "bends H₂O groups"}, {"frequency_cm-1": 1635, "symmetry": "Au", "relative_intensity": 2, "raman_active": false, "kinetic_energy": "H 90%", "motion": "bends H₂O groups"}, {"frequency_cm-1": 1655, "symmetry": "Ag", "relative_intensity": null, "raman_active": true, "kinetic_energy": "C 66%, O 22%", "motion": "stretches C–O antisymmetrically"}, {"frequency_cm-1": 1659, "symmetry": "Au", "relative_intensity": 40, "raman_active": false, "kinetic_energy": "C 67%, O 29%", "motion": "stretches C–O antisymmetrically"}, {"frequency_cm-1": 3163, "symmetry": "Ag", "relative_intensity": null, "raman_active": true, "kinetic_energy": "H 91%", "motion": "stretches O–H antisymmetrically"}, {"frequency_cm-1": 3168, "symmetry": "Au", "relative_intensity": 39, "raman_active": false, "kinetic_energy": "H 96%", "motion": "stretches O–H symmetrically"}, {"frequency_cm-1": 3171, "symmetry": "Au", "relative_intensity": 100, "raman_active": false, "kinetic_energy": "H 91%", "motion": "stretches O–H antisymmetrically"}, {"frequency_cm-1": 3175, "symmetry": "Ag", "relative_intensity": null, "raman_active": true, "kinetic_energy": "H 96%", "motion": "stretches O–H symmetrically"}, {"frequency_cm-1": 3367, "symmetry": "Au", "relative_intensity": 51, "raman_active": false, "kinetic_energy": "H 94%", "motion": "stretches O–H"}, {"frequency_cm-1": 3373, "symmetry": "Ag", "relative_intensity": null, "raman_active": true, "kinetic_energy": "H 94%", "motion": "stretches O–H"}]}, "ground_state": {"method": "r²SCAN+U+rVV10", "program": "dft", "energy_above_hull_meV_per_atom": 37, "magnetic_order": "antiferromagnetic", "kind_of_order_is_decided_in_this_method": false}, "notes_on_the_results": {"notes": ["The Born charges, as means over directions and each element's atoms, are 3.33 for V, 0.73 for H, 1.65 for C and −1.43 for O. A line's dipole needn't follow from the mean Born charges, since their principal values run from 0.22 to 1.74 for H, from 0.55 to 3.37 for C and from −2.87 to −0.44 for O.", "The remaining notes are on the crystal's structure and ground state.", "The magnetic order is undecided, since the lowest states are too close to rank with confidence.", "The gap depends on the order: in r²SCAN+U+rVV10 and on the same k-points, another state, with a net moment of 1.0 μB per formula unit, has a gap that is 0.11 eV narrower."]}, "run_times": {"this_property": ["r²SCAN+U+rVV10 finite-difference Γ-point phonons with their ground state (40 atoms, 50 k-points, spin-polarised): 17 min on 16 vCPUs (AMD EPYC).", "r²SCAN+U+rVV10 single point with Berry-phase polarisation, 61 runs (40 atoms, 108 k-points, spin-polarised): 15 s to 2.4 min each on 16 vCPUs, summing to 67 min.", "HSE06 single point (40 atoms, 16 k-points, spin-polarised): 7.2 min on 16 vCPUs (Intel Xeon).", "HSE06 DFPT permittivity and Born charges with their ground state (40 atoms, 16 k-points, further k-points of its own for the field's response, spin-polarised): 13 min on 32 vCPUs (Intel Xeon).", "Together these used 31 vCPU-hours."]}}